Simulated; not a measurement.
{"formula": "Hf5BN4", "space_group": "I4/m", "property": "orbital make-up of the electronic states", "method": {"name": "r²SCAN, with Löwdin's projections of the states", "program": "our DFT code", "known_error": "In our tests on 61 crystals, our DFT code and VASP agreed within 0.05 eV on a centre and 1 point on a share nine times in ten, but another choice of orbitals often changes a share by 10 to 60% of itself, and typically moves a centre by 0.1 eV, or by 0.3 for an early metal's d and 0.7 for a metal's p."}, "notes": ["Our DFT code projects the states on free atoms' orbitals, made orthogonal by Löwdin's method, and our own script averages over energy, so counts and shares are approximate.", "A shell's centre is the mean energy of the middle 80% of its filled states, over all its element's atoms, and its marks are the means around their 10% and 90% points. Its count includes its share of the bonds, so a formally empty shell has one too.", "What a shell has below the lowest energy that is counted, as in the 2s bands of N, O and F, is left out, so its count can be short.", "Energies are from the Fermi level, and states are counted down to −12 eV. A shell may have gaps between its marks, so its centre is a mean and needn't be a level. Weight in a distant band can pull a mark far out, and the centre too.", "Densities of states are of both spins, and are converged to about 5%, except beside narrow peaks and in dips. Those at the Fermi level are averaged over about 0.1 eV, so beside a steep edge they take in its tail.", "The rest of the states lies in shells that aren't named, such as most elements' outer s, or in no orbital, as between the atoms. Most metals' empty p shells aren't projected on, so their neighbours' counts and shares take in part of that weight.", "These states are calculated without spin–orbit coupling, which would split Hf 5d."], "values": {"filled_shells": {"Hf 5d": {"electrons_per_atom": 2.5, "centre_eV": -4.42, "lower_mark_eV": -7.4, "upper_mark_eV": -1.0}, "B 2p": {"electrons_per_atom": 2.6, "centre_eV": -2.96, "lower_mark_eV": -5.5, "upper_mark_eV": -1.5}, "N 2p": {"electrons_per_atom": 4.1, "centre_eV": -5.5, "lower_mark_eV": -7.1, "upper_mark_eV": -3.6}}, "states_at_the_fermi_level_per_eV_per_atom": 0.23, "mean_states_per_eV_per_atom_in_ranges_from_the_fermi_level": {"−1.5 to 0 eV": 0.17, "−0.3 to 0 eV": 0.22, "0 to 0.3 eV": 0.25, "0 to 1.5 eV": 0.3}, "shares_at_the_fermi_level_percent": {"Hf 5d": 74, "N 2p": 16, "B 2p": 6, "the rest": 4}, "states_at_the_fermi_level_per_eV_per_atom_of_its_element": {"Hf 5d": 0.34, "B 2p": 0.14, "N 2p": 0.089}}, "structure": {"cell": {"a": 7.263, "c": 4.564}, "sites": [["Hf", "2a", 0, 0, 0], ["Hf", "8h", 0.2006, 0.4024, 0], ["B", "2b", 0, 0, 0.5], ["N", "8h", 0.1017, 0.6976, 0]], "relaxed_in": "r²SCAN", "starting_structure": "a calculated one from the Alexandria database"}, "ground_state": {"method": "r²SCAN", "program": "our DFT code", "energy_above_hull_meV_per_atom": 0, "magnetic_order": "none"}, "notes_on_the_results": {"notes": ["Within 1.5 eV of the Fermi level the density of states, per eV and atom and averaged over about 0.1 eV, is highest (0.38) at the upper end of that range. Within 1.5 eV of the Fermi level it is lowest (0.12) at the lower end of that range."]}, "run_times": {"this_property": ["Our DFT code, r²SCAN single point with density of states (10 atoms, 9×9×9 k-mesh, 17×17×17 k-mesh for the density of states): 78 s on 16 vCPUs (AMD EPYC)."]}}